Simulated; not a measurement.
{"material": "amorphous Ba₀.₉Mg₀.₁O₁ on GaN", "family": "amorphous insulators on GaN and silicon carbide", "design": {"channel": "GaN", "host": "Ba", "guest": "Mg", "share": 0.1, "nitrogen": 0}, "what": "one periodic stack of amorphous Ba₀.₉Mg₀.₁O₁ and GaN(0001), with two interfaces", "formula": "Ba44Ga120Mg5H18N120O58", "method": "Quenched from the melt with the learned potential PET-MAD, and partly relaxed in r²SCAN with the channel's inner planes held. The barriers use this stack's line-up, HSE06 edges for the channel, and dielectric-dependent PBE0 edges for the vibrating glass. The channel is two mirrored halves, whose backs are capped with hydrogen and face each other across a gap.", "check_against_measurements": {"summary": "Barriers for holes were compared with 18 photoemission values from three groups, mostly of simple oxides on GaN. A change of insulator within one group's values was 0.63 eV off, against 1.03 eV for predicting no change, but among the metal oxides alone it was hardly better than predicting no change. Barriers for electrons failed the same check (1.6 eV off, no better than no change), and oxynitrides, the interface's own dipole and the other properties are unchecked.", "properties": {"barrier for holes": {"bar": "missed, with an error in a change of 0.63 eV, where 0.5 was allowed and predicting no change gives 1.03", "least_change_taken_as_resolved": "0.65 eV"}}, "failed": {"barrier for electrons": "an error in a change of 1.63 eV, against a bar of 0.50 and 1.60 for predicting no change"}}, "caveats": ["The hybrid's gaps of these glasses can miss those of real films by about 2 eV either way. Silica's is 9.9 eV against a measured 8.9 (Afanas'ev and Stesmans, 2000), and MgO's barriers on GaN are 2.3 eV for holes and 0.1 for electrons, against a measured 1.2 and 2.8 (Supardan and colleagues, 2019)."], "caution": "Some of these results are doubtful; see the notes after them.", "quench_ps": 13.8, "barriers_ev": {"electrons": 0.661, "holes": -0.009}, "r2scan_gap_at_one_k_point_ev": 1.647, "largest_force_left_ev_angstrom": 0.122, "structure_from_learned_potential": {"lattice_angstrom": [[9.567, 5.524, 0.0], [-9.567, 5.524, 0.0], [0.0, 0.0, 53.744]], "sites_fractional": [["Ga", 0.9789, 0.4881, 0.5202], ["Ga", 0.1661, 0.8342, 0.5234], ["Ga", 0.0062, 0.0238, 0.5191], ["Ga", 0.1525, 0.3121, 0.5208], ["Ga", 0.3064, 0.6413, 0.5242], ["Ga", 0.3395, 0.1702, 0.5237], ["Ga", 0.5068, 0.5051, 0.5259], ["Ga", 0.6632, 0.8331, 0.5229], ["Ga", 0.4943, 0.9976, 0.5236], ["Ga", 0.6879, 0.3412, 0.5206], ["Ga", 0.8359, 0.6747, 0.5234], ["Ga", 0.8339, 0.1669, 0.5126], ["N", 0.1522, 0.6594, 0.5108], ["N", 0.333, 0.0005, 0.5104], ["N", 0.1809, 0.1693, 0.5071], ["N", 0.3284, 0.4864, 0.5121], ["N", 0.4868, 0.8228, 0.5127], ["N", 0.5123, 0.3382, 0.5129], ["N", 0.6662, 0.6693, 0.5108], ["N", 0.8282, 0.9972, 0.5082], ["N", 0.6634, 0.1629, 0.5094], ["N", 0.8331, 0.5136, 0.5074], ["N", 0.0016, 0.8463, 0.5118], ["N", 0.0007, 0.3356, 0.5083], ["Ga", 0.1658, 0.6669, 0.4741], ["Ga", 0.3327, 0.0003, 0.4743], ["Ga", 0.1694, 0.1672, 0.4721], ["Ga", 0.3343, 0.4988, 0.4748], ["Ga", 0.4977, 0.8316, 0.4751], ["Ga", 0.5008, 0.3346, 0.475], ["Ga", 0.6665, 0.666, 0.4745], ["Ga", 0.8321, 0.9963, 0.4719], ["Ga", 0.6626, 0.1656, 0.4725], ["Ga", 0.8333, 0.5025, 0.4723], ["Ga", 0.0004, 0.8341, 0.4745], ["Ga", 0.0033, 0.3366, 0.4718], ["N", 0.0, 0.5, 0.4618], ["N", 0.1667, 0.8333, 0.4618], ["N", 0.0, 0.0, 0.4618], ["N", 0.1667, 0.3333, 0.4618], ["N", 0.3333, 0.6667, 0.4618], ["N", 0.3333, 0.1667, 0.4618], ["N", 0.5, 0.5, 0.4618], ["N", 0.6667, 0.8333, 0.4618], ["N", 0.5, 0.0, 0.4618], ["N", 0.6667, 0.3333, 0.4618], ["N", 0.8333, 0.6667, 0.4618], ["N", 0.8333, 0.1667, 0.4618], ["Ga", 0.0, 0.5, 0.4254], ["Ga", 0.1667, 0.8333, 0.4254], ["Ga", 0.0, 0.0, 0.4254], ["Ga", 0.1667, 0.3333, 0.4254], ["Ga", 0.3333, 0.6667, 0.4254], ["Ga", 0.3333, 0.1667, 0.4254], ["Ga", 0.5, 0.5, 0.4254], ["Ga", 0.6667, 0.8333, 0.4254], ["Ga", 0.5, 0.0, 0.4254], ["Ga", 0.6667, 0.3333, 0.4254], ["Ga", 0.8333, 0.6667, 0.4254], ["Ga", 0.8333, 0.1667, 0.4254], ["N", 0.1667, 0.6667, 0.4135], ["N", 0.3333, 1.0, 0.4135], ["N", 0.1667, 0.1667, 0.4135], ["N", 0.3333, 0.5, 0.4135], ["N", 0.5, 0.8333, 0.4135], ["N", 0.5, 0.3333, 0.4135], ["N", 0.6667, 0.6667, 0.4135], ["N", 0.8333, 1.0, 0.4135], ["N", 0.6667, 0.1667, 0.4135], ["N", 0.8333, 0.5, 0.4135], ["N", 0.0, 0.8333, 0.4135], ["N", 1.0, 0.3333, 0.4135], ["Ga", 0.1667, 0.6667, 0.3771], ["Ga", 0.3333, 1.0, 0.3771], ["Ga", 0.1667, 0.1667, 0.3771], ["Ga", 0.3333, 0.5, 0.3771], ["Ga", 0.5, 0.8333, 0.3771], ["Ga", 0.5, 0.3333, 0.3771], ["Ga", 0.6667, 0.6667, 0.3771], ["Ga", 0.8333, 1.0, 0.3771], ["Ga", 0.6667, 0.1667, 0.3771], ["Ga", 0.8333, 0.5, 0.3771], ["Ga", 0.0, 0.8333, 0.3771], ["Ga", 1.0, 0.3333, 0.3771], ["N", 0.0, 0.5, 0.3652], ["N", 0.1667, 0.8333, 0.3652], ["N", 0.0, 0.0, 0.3652], ["N", 0.1667, 0.3333, 0.3652], ["N", 0.3333, 0.6667, 0.3652], ["N", 0.3333, 0.1667, 0.3652], ["N", 0.5, 0.5, 0.3652], ["N", 0.6667, 0.8333, 0.3652], ["N", 0.5, 0.0, 0.3652], ["N", 0.6667, 0.3333, 0.3652], ["N", 0.8333, 0.6667, 0.3652], ["N", 0.8333, 0.1667, 0.3652], ["Ga", 0.0, 0.5, 0.3288], ["Ga", 0.1667, 0.8333, 0.3288], ["Ga", 0.0, 0.0, 0.3288], ["Ga", 0.1667, 0.3333, 0.3288], ["Ga", 0.3333, 0.6667, 0.3288], ["Ga", 0.3333, 0.1667, 0.3288], ["Ga", 0.5, 0.5, 0.3288], ["Ga", 0.6667, 0.8333, 0.3288], ["Ga", 0.5, 0.0, 0.3288], ["Ga", 0.6667, 0.3333, 0.3288], ["Ga", 0.8333, 0.6667, 0.3288], ["Ga", 0.8333, 0.1667, 0.3288], ["N", 0.1667, 0.6667, 0.3169], ["N", 0.3333, 1.0, 0.3169], ["N", 0.1667, 0.1667, 0.3169], ["N", 0.3333, 0.5, 0.3169], ["N", 0.5, 0.8333, 0.3169], ["N", 0.5, 0.3333, 0.3169], ["N", 0.6667, 0.6667, 0.3169], ["N", 0.8333, 1.0, 0.3169], ["N", 0.6667, 0.1667, 0.3169], ["N", 0.8333, 0.5, 0.3169], ["N", 0.0, 0.8333, 0.3169], ["N", 1.0, 0.3333, 0.3169], ["H", 0.3333, 1.0, 0.2979], ["H", 0.1667, 0.1667, 0.2979], ["H", 0.3333, 0.5, 0.2979], ["H", 0.5, 0.8333, 0.2979], ["H", 0.6667, 0.6667, 0.2979], ["H", 0.6667, 0.1667, 0.2979], ["H", 0.8333, 0.5, 0.2979], ["H", 0.0, 0.8333, 0.2979], ["H", 1.0, 0.3333, 0.2979], ["Ga", 0.9927, 0.5139, 0.0029], ["Ga", 0.1562, 0.8151, 0.0026], ["Ga", 0.0001, 0.9972, 0.9983], ["Ga", 0.158, 0.3329, 0.9967], ["Ga", 0.3228, 0.6634, 0.9997], ["Ga", 0.3316, 0.162, 0.9957], ["Ga", 0.4984, 0.5027, 0.9965], ["Ga", 0.6672, 0.8353, 0.0053], ["Ga", 0.5102, 0.9957, 0.9982], ["Ga", 0.6677, 0.3395, 0.9983], ["Ga", 0.8548, 0.6739, 0.0018], ["Ga", 0.8218, 0.1681, 0.0055], ["N", 0.1642, 0.6601, 0.0154], ["N", 0.3333, 0.9908, 0.0087], ["N", 0.1649, 0.1674, 0.0095], ["N", 0.3289, 0.4979, 0.0101], ["N", 0.4963, 0.8255, 0.0125], ["N", 0.4958, 0.3331, 0.0095], ["N", 0.6764, 0.67, 0.0099], ["N", 0.8347, 0.0053, 0.0118], ["N", 0.6584, 0.1703, 0.0131], ["N", 0.8243, 0.499, 0.0144], ["N", 0.0065, 0.843, 0.0143], ["N", 0.9922, 0.3383, 0.0109], ["Ga", 0.1671, 0.6663, 0.0504], ["Ga", 0.3337, 1.0, 0.047], ["Ga", 0.1676, 0.1673, 0.0467], ["Ga", 0.3329, 0.4994, 0.047], ["Ga", 0.4976, 0.8324, 0.049], ["Ga", 0.499, 0.333, 0.0467], ["Ga", 0.6672, 0.6643, 0.0482], ["Ga", 0.8355, 0.0008, 0.0494], ["Ga", 0.664, 0.1677, 0.0491], ["Ga", 0.8315, 0.4988, 0.0497], ["Ga", 0.0008, 0.8348, 0.0497], ["Ga", 0.0017, 0.3356, 0.0485], ["N", 0.0, 0.5, 0.0602], ["N", 0.1667, 0.8333, 0.0602], ["N", 0.0, 0.0, 0.0602], ["N", 0.1667, 0.3333, 0.0602], ["N", 0.3333, 0.6667, 0.0602], ["N", 0.3333, 0.1667, 0.0602], ["N", 0.5, 0.5, 0.0602], ["N", 0.6667, 0.8333, 0.0602], ["N", 0.5, 0.0, 0.0602], ["N", 0.6667, 0.3333, 0.0602], ["N", 0.8333, 0.6667, 0.0602], ["N", 0.8333, 0.1667, 0.0602], ["Ga", 0.0, 0.5, 0.0966], ["Ga", 0.1667, 0.8333, 0.0966], ["Ga", 0.0, 0.0, 0.0966], ["Ga", 0.1667, 0.3333, 0.0966], ["Ga", 0.3333, 0.6667, 0.0966], ["Ga", 0.3333, 0.1667, 0.0966], ["Ga", 0.5, 0.5, 0.0966], ["Ga", 0.6667, 0.8333, 0.0966], ["Ga", 0.5, 0.0, 0.0966], ["Ga", 0.6667, 0.3333, 0.0966], ["Ga", 0.8333, 0.6667, 0.0966], ["Ga", 0.8333, 0.1667, 0.0966], ["N", 0.1667, 0.6667, 0.1086], ["N", 0.3333, 1.0, 0.1086], ["N", 0.1667, 0.1667, 0.1086], ["N", 0.3333, 0.5, 0.1086], ["N", 0.5, 0.8333, 0.1086], ["N", 0.5, 0.3333, 0.1086], ["N", 0.6667, 0.6667, 0.1086], ["N", 0.8333, 1.0, 0.1086], ["N", 0.6667, 0.1667, 0.1086], ["N", 0.8333, 0.5, 0.1086], ["N", 0.0, 0.8333, 0.1086], ["N", 1.0, 0.3333, 0.1086], ["Ga", 0.1667, 0.6667, 0.145], ["Ga", 0.3333, 1.0, 0.145], ["Ga", 0.1667, 0.1667, 0.145], ["Ga", 0.3333, 0.5, 0.145], ["Ga", 0.5, 0.8333, 0.145], ["Ga", 0.5, 0.3333, 0.145], ["Ga", 0.6667, 0.6667, 0.145], ["Ga", 0.8333, 1.0, 0.145], ["Ga", 0.6667, 0.1667, 0.145], ["Ga", 0.8333, 0.5, 0.145], ["Ga", 0.0, 0.8333, 0.145], ["Ga", 1.0, 0.3333, 0.145], ["N", 0.0, 0.5, 0.1569], ["N", 0.1667, 0.8333, 0.1569], ["N", 0.0, 0.0, 0.1569], ["N", 0.1667, 0.3333, 0.1569], ["N", 0.3333, 0.6667, 0.1569], ["N", 0.3333, 0.1667, 0.1569], ["N", 0.5, 0.5, 0.1569], ["N", 0.6667, 0.8333, 0.1569], ["N", 0.5, 0.0, 0.1569], ["N", 0.6667, 0.3333, 0.1569], ["N", 0.8333, 0.6667, 0.1569], ["N", 0.8333, 0.1667, 0.1569], ["Ga", 0.0, 0.5, 0.1933], ["Ga", 0.1667, 0.8333, 0.1933], ["Ga", 0.0, 0.0, 0.1933], ["Ga", 0.1667, 0.3333, 0.1933], ["Ga", 0.3333, 0.6667, 0.1933], ["Ga", 0.3333, 0.1667, 0.1933], ["Ga", 0.5, 0.5, 0.1933], ["Ga", 0.6667, 0.8333, 0.1933], ["Ga", 0.5, 0.0, 0.1933], ["Ga", 0.6667, 0.3333, 0.1933], ["Ga", 0.8333, 0.6667, 0.1933], ["Ga", 0.8333, 0.1667, 0.1933], ["N", 0.1667, 0.6667, 0.2052], ["N", 0.3333, 1.0, 0.2052], ["N", 0.1667, 0.1667, 0.2052], ["N", 0.3333, 0.5, 0.2052], ["N", 0.5, 0.8333, 0.2052], ["N", 0.5, 0.3333, 0.2052], ["N", 0.6667, 0.6667, 0.2052], ["N", 0.8333, 1.0, 0.2052], ["N", 0.6667, 0.1667, 0.2052], ["N", 0.8333, 0.5, 0.2052], ["N", 0.0, 0.8333, 0.2052], ["N", 1.0, 0.3333, 0.2052], ["H", 0.3333, 1.0, 0.2242], ["H", 0.1667, 0.1667, 0.2242], ["H", 0.3333, 0.5, 0.2242], ["H", 0.5, 0.8333, 0.2242], ["H", 0.6667, 0.6667, 0.2242], ["H", 0.6667, 0.1667, 0.2242], ["H", 0.8333, 0.5, 0.2242], ["H", 0.0, 0.8333, 0.2242], ["H", 1.0, 0.3333, 0.2242], ["O", 0.7837, 0.6597, 0.8612], ["Ba", 0.793, 0.1362, 0.5721], ["O", 0.7038, 0.8566, 0.9093], ["Ba", 0.4943, 0.7597, 0.9421], ["O", 0.3292, 0.177, 0.5577], ["O", 0.8217, 0.4847, 0.6152], ["O", 0.9846, 0.3149, 0.6015], ["Ba", 0.0984, 0.2636, 0.6399], ["O", 0.5044, 0.0268, 0.5574], ["Ba", 0.7297, 0.5709, 0.94], ["O", 0.3264, 0.0977, 0.7246], ["O", 0.5002, 0.2899, 0.6687], ["O", 0.4369, 0.9562, 0.683], ["O", 0.6952, 0.8609, 0.5564], ["Ba", 0.6176, 0.5216, 0.6468], ["O", 0.9548, 0.4485, 0.7882], ["O", 0.4437, 0.6894, 0.7503], ["O", 0.5349, 0.8614, 0.8647], ["Ba", 0.1277, 0.0534, 0.755], ["Ba", 0.3368, 0.6414, 0.649], ["O", 0.5136, 0.54, 0.9634], ["O", 0.2852, 0.5641, 0.9114], ["O", 0.0638, 0.154, 0.9117], ["Ba", 0.2669, 0.3762, 0.5792], ["O", 0.6122, 0.7465, 0.6678], ["O", 0.6977, 0.6266, 0.7979], ["Ba", 0.1589, 0.6213, 0.8193], ["O", 0.8291, 0.3754, 0.5472], ["Ba", 0.2076, 0.4916, 0.7327], ["Ba", 0.8803, 0.0923, 0.9435], ["O", 0.2017, 0.1408, 0.8008], ["O", 0.8664, 0.3732, 0.7205], ["Ba", 0.6603, 0.3321, 0.8762], ["O", 0.3301, 0.1406, 0.9618], ["O", 0.5331, 0.297, 0.8336], ["Mg", 0.8282, 0.3096, 0.6226], ["Ba", 0.4513, 0.7878, 0.5775], ["Ba", 0.0178, 0.1986, 0.8117], ["Ba", 0.2813, 0.2376, 0.6902], ["O", 0.9181, 0.8115, 0.7389], ["O", 0.529, 0.5351, 0.5604], ["Ba", 0.2846, 0.758, 0.8838], ["Ba", 0.5744, 0.1893, 0.7041], ["Ba", 0.7196, 0.9356, 0.635], ["O", 0.9342, 0.4747, 0.8591], ["O", 0.9507, 0.0701, 0.8505], ["O", 0.8031, 0.8111, 0.604], ["Ba", 0.7056, 0.7877, 0.7624], ["Ba", 0.5557, 0.1594, 0.9379], ["O", 0.177, 0.7084, 0.7319], ["Ba", 0.3126, 0.0417, 0.8279], ["Ba", 0.5536, 0.8428, 0.8206], ["O", 0.5607, 0.4099, 0.9095], ["Ba", 0.7811, 0.4684, 0.8188], ["O", 0.2813, 0.6999, 0.9686], ["Ba", 0.9387, 0.925, 0.8884], ["O", 0.4828, 0.8425, 0.6209], ["O", 0.722, 0.3701, 0.9659], ["Ba", 0.0271, 0.9429, 0.5752], ["O", 0.0293, 0.7326, 0.9052], ["O", 0.0553, 0.2258, 0.7427], ["Ba", 0.435, 0.0397, 0.6365], ["Mg", 0.9601, 0.6582, 0.8702], ["Ba", 0.8329, 0.2017, 0.76], ["O", 0.6555, 0.1746, 0.6061], ["Ba", 0.9308, 0.5877, 0.7483], ["O", 0.3651, 0.5761, 0.8313], ["O", 0.092, 0.7927, 0.8443], ["O", 0.1785, 0.838, 0.5573], ["Ba", 0.0948, 0.5244, 0.9407], ["O", 0.1145, 0.3292, 0.9639], ["Ba", 0.9181, 0.1902, 0.6994], ["O", 0.6847, 0.017, 0.7257], ["O", 0.3408, 0.4455, 0.6223], ["O", 0.8622, 0.2468, 0.6549], ["O", 0.8486, 0.6724, 0.5575], ["O", 0.8526, 0.6572, 0.6722], ["Ba", 0.0177, 0.5745, 0.581], ["O", 0.3562, 0.8705, 0.8028], ["Ba", 0.9881, 0.2796, 0.8792], ["Ba", 0.1897, 0.8648, 0.6961], ["Mg", 0.3298, 0.0135, 0.572], ["O", 0.8072, 0.997, 0.7923], ["O", 0.0531, 0.0307, 0.67], ["Mg", 0.708, 0.7076, 0.573], ["O", 0.231, 0.9835, 0.6041], ["Ba", 0.4377, 0.4312, 0.8077], ["O", 0.4469, 0.9296, 0.9133], ["O", 0.1783, 0.4106, 0.6853], ["Mg", 0.624, 0.9717, 0.8944], ["O", 0.1531, 0.7147, 0.6554], ["O", 0.6158, 0.0078, 0.9702], ["Ba", 0.8969, 0.8358, 0.8248], ["O", 0.9991, 0.6701, 0.9781], ["O", 0.2395, 0.5756, 0.556], ["O", 0.7521, 0.1751, 0.9007], ["Ba", 0.9497, 0.4975, 0.6751], ["Ba", 0.5075, 0.8053, 0.704], ["Ba", 0.547, 0.6298, 0.8772], ["O", 0.9568, 0.9372, 0.9662], ["Ba", 0.6245, 0.3555, 0.5824], ["O", 0.0354, 0.1636, 0.5458], ["Ba", 0.0116, 0.8052, 0.6354], ["Ba", 0.3066, 0.3339, 0.9324], ["Ba", 0.1377, 0.8974, 0.9434], ["Ba", 0.8443, 0.835, 0.6949], ["Ba", 0.3864, 0.8812, 0.7569]]}, "structure_after_r2scan": {"lattice_angstrom": [[9.567, 5.524, 0.0], [-9.567, 5.524, 0.0], [0.0, 0.0, 53.744]], "sites_fractional": [["Ga", 0.981, 0.4876, 0.5199], ["Ga", 0.1683, 0.8344, 0.5236], ["Ga", 0.0054, 0.0221, 0.5196], ["Ga", 0.1543, 0.3138, 0.521], ["Ga", 0.3113, 0.6432, 0.5241], ["Ga", 0.3396, 0.1692, 0.5236], ["Ga", 0.5084, 0.5052, 0.5259], ["Ga", 0.6649, 0.833, 0.5227], ["Ga", 0.497, 0.9981, 0.5238], ["Ga", 0.6888, 0.3389, 0.5209], ["Ga", 0.8368, 0.6729, 0.5237], ["Ga", 0.8392, 0.1679, 0.5158], ["N", 0.1546, 0.6592, 0.5109], ["N", 0.3351, 0.0005, 0.5104], ["N", 0.18, 0.1685, 0.5074], ["N", 0.3304, 0.4866, 0.5119], ["N", 0.4884, 0.8227, 0.5125], ["N", 0.5132, 0.3374, 0.5129], ["N", 0.668, 0.6689, 0.5107], ["N", 0.829, 0.9973, 0.5082], ["N", 0.6673, 0.1623, 0.5097], ["N", 0.8338, 0.5117, 0.5076], ["N", 0.0028, 0.8452, 0.512], ["N", 0.0026, 0.3358, 0.5081], ["Ga", 0.1658, 0.6666, 0.4744], ["Ga", 0.3333, 0.0005, 0.4745], ["Ga", 0.1693, 0.1671, 0.4725], ["Ga", 0.3342, 0.4984, 0.4749], ["Ga", 0.4978, 0.8316, 0.4752], ["Ga", 0.5013, 0.3346, 0.4753], ["Ga", 0.6668, 0.6662, 0.4746], ["Ga", 0.832, 0.9974, 0.4724], ["Ga", 0.6643, 0.1653, 0.4731], ["Ga", 0.8332, 0.5023, 0.4725], ["Ga", 0.0005, 0.8343, 0.4748], ["Ga", 0.0023, 0.3354, 0.4721], ["N", 0.0, 0.5, 0.4618], ["N", 0.1667, 0.8333, 0.4618], ["N", 0.0, 0.0, 0.4618], ["N", 0.1667, 0.3333, 0.4618], ["N", 0.3333, 0.6667, 0.4618], ["N", 0.3333, 0.1667, 0.4618], ["N", 0.5, 0.5, 0.4618], ["N", 0.6667, 0.8333, 0.4618], ["N", 0.5, 0.0, 0.4618], ["N", 0.6667, 0.3333, 0.4618], ["N", 0.8333, 0.6667, 0.4618], ["N", 0.8333, 0.1667, 0.4618], ["Ga", 0.0, 0.5, 0.4254], ["Ga", 0.1667, 0.8333, 0.4254], ["Ga", 0.0, 0.0, 0.4254], ["Ga", 0.1667, 0.3333, 0.4254], ["Ga", 0.3333, 0.6667, 0.4254], ["Ga", 0.3333, 0.1667, 0.4254], ["Ga", 0.5, 0.5, 0.4254], ["Ga", 0.6667, 0.8333, 0.4254], ["Ga", 0.5, 0.0, 0.4254], ["Ga", 0.6667, 0.3333, 0.4254], ["Ga", 0.8333, 0.6667, 0.4254], ["Ga", 0.8333, 0.1667, 0.4254], ["N", 0.1667, 0.6667, 0.4135], ["N", 0.3333, 1.0, 0.4135], ["N", 0.1667, 0.1667, 0.4135], ["N", 0.3333, 0.5, 0.4135], ["N", 0.5, 0.8333, 0.4135], ["N", 0.5, 0.3333, 0.4135], ["N", 0.6667, 0.6667, 0.4135], ["N", 0.8333, 1.0, 0.4135], ["N", 0.6667, 0.1667, 0.4135], ["N", 0.8333, 0.5, 0.4135], ["N", 0.0, 0.8333, 0.4135], ["N", 1.0, 0.3333, 0.4135], ["Ga", 0.1667, 0.6667, 0.3771], ["Ga", 0.3333, 1.0, 0.3771], ["Ga", 0.1667, 0.1667, 0.3771], ["Ga", 0.3333, 0.5, 0.3771], ["Ga", 0.5, 0.8333, 0.3771], ["Ga", 0.5, 0.3333, 0.3771], ["Ga", 0.6667, 0.6667, 0.3771], ["Ga", 0.8333, 1.0, 0.3771], ["Ga", 0.6667, 0.1667, 0.3771], ["Ga", 0.8333, 0.5, 0.3771], ["Ga", 0.0, 0.8333, 0.3771], ["Ga", 1.0, 0.3333, 0.3771], ["N", 0.0, 0.5, 0.3652], ["N", 0.1667, 0.8333, 0.3652], ["N", 0.0, 0.0, 0.3652], ["N", 0.1667, 0.3333, 0.3652], ["N", 0.3333, 0.6667, 0.3652], ["N", 0.3333, 0.1667, 0.3652], ["N", 0.5, 0.5, 0.3652], ["N", 0.6667, 0.8333, 0.3652], ["N", 0.5, 0.0, 0.3652], ["N", 0.6667, 0.3333, 0.3652], ["N", 0.8333, 0.6667, 0.3652], ["N", 0.8333, 0.1667, 0.3652], ["Ga", 0.0, 0.5, 0.3288], ["Ga", 0.1667, 0.8333, 0.3288], ["Ga", 0.0, 0.0, 0.3288], ["Ga", 0.1667, 0.3333, 0.3288], ["Ga", 0.3333, 0.6667, 0.3288], ["Ga", 0.3333, 0.1667, 0.3288], ["Ga", 0.5, 0.5, 0.3288], ["Ga", 0.6667, 0.8333, 0.3288], ["Ga", 0.5, 0.0, 0.3288], ["Ga", 0.6667, 0.3333, 0.3288], ["Ga", 0.8333, 0.6667, 0.3288], ["Ga", 0.8333, 0.1667, 0.3288], ["N", 0.1667, 0.6667, 0.3169], ["N", 0.3333, 1.0, 0.3169], ["N", 0.1667, 0.1667, 0.3169], ["N", 0.3333, 0.5, 0.3169], ["N", 0.5, 0.8333, 0.3169], ["N", 0.5, 0.3333, 0.3169], ["N", 0.6667, 0.6667, 0.3169], ["N", 0.8333, 1.0, 0.3169], ["N", 0.6667, 0.1667, 0.3169], ["N", 0.8333, 0.5, 0.3169], ["N", 0.0, 0.8333, 0.3169], ["N", 1.0, 0.3333, 0.3169], ["H", 0.3333, 1.0, 0.2979], ["H", 0.1667, 0.1667, 0.2979], ["H", 0.3333, 0.5, 0.2979], ["H", 0.5, 0.8333, 0.2979], ["H", 0.6667, 0.6667, 0.2979], ["H", 0.6667, 0.1667, 0.2979], ["H", 0.8333, 0.5, 0.2979], ["H", 0.0, 0.8333, 0.2979], ["H", 1.0, 0.3333, 0.2979], ["Ga", 0.9903, 0.5091, 0.002], ["Ga", 0.1566, 0.8127, 0.0012], ["Ga", 0.0, 0.9973, 0.9994], ["Ga", 0.1582, 0.3341, 0.9961], ["Ga", 0.3272, 0.6669, 0.9995], ["Ga", 0.335, 0.1637, 0.9965], ["Ga", 0.5022, 0.5045, 0.9967], ["Ga", 0.6737, 0.8404, 0.0046], ["Ga", 0.514, 0.9984, 0.0002], ["Ga", 0.6702, 0.3406, 0.9992], ["Ga", 0.8565, 0.6758, 0.0018], ["Ga", 0.809, 0.1563, 0.0006], ["N", 0.1641, 0.6577, 0.0147], ["N", 0.3338, 0.9899, 0.0089], ["N", 0.1677, 0.1694, 0.0096], ["N", 0.3314, 0.4997, 0.0099], ["N", 0.5008, 0.828, 0.0127], ["N", 0.4982, 0.3352, 0.01], ["N", 0.678, 0.672, 0.0101], ["N", 0.8385, 0.0068, 0.0129], ["N", 0.6582, 0.1728, 0.014], ["N", 0.8269, 0.5018, 0.0146], ["N", 0.01, 0.8427, 0.0144], ["N", 0.9865, 0.3316, 0.0094], ["Ga", 0.1667, 0.6658, 0.0497], ["Ga", 0.3334, 0.9993, 0.0469], ["Ga", 0.1678, 0.1679, 0.0466], ["Ga", 0.3327, 0.4994, 0.0467], ["Ga", 0.4985, 0.8324, 0.049], ["Ga", 0.4997, 0.3333, 0.0468], ["Ga", 0.6676, 0.6652, 0.0479], ["Ga", 0.8359, 0.0022, 0.0491], ["Ga", 0.6658, 0.1683, 0.0492], ["Ga", 0.8321, 0.4993, 0.0497], ["Ga", 0.0013, 0.8349, 0.0495], ["Ga", 0.9988, 0.3332, 0.0471], ["N", 0.0, 0.5, 0.0602], ["N", 0.1667, 0.8333, 0.0602], ["N", 0.0, 0.0, 0.0602], ["N", 0.1667, 0.3333, 0.0602], ["N", 0.3333, 0.6667, 0.0602], ["N", 0.3333, 0.1667, 0.0602], ["N", 0.5, 0.5, 0.0602], ["N", 0.6667, 0.8333, 0.0602], ["N", 0.5, 0.0, 0.0602], ["N", 0.6667, 0.3333, 0.0602], ["N", 0.8333, 0.6667, 0.0602], ["N", 0.8333, 0.1667, 0.0602], ["Ga", 0.0, 0.5, 0.0966], ["Ga", 0.1667, 0.8333, 0.0966], ["Ga", 0.0, 0.0, 0.0966], ["Ga", 0.1667, 0.3333, 0.0966], ["Ga", 0.3333, 0.6667, 0.0966], ["Ga", 0.3333, 0.1667, 0.0966], ["Ga", 0.5, 0.5, 0.0966], ["Ga", 0.6667, 0.8333, 0.0966], ["Ga", 0.5, 0.0, 0.0966], ["Ga", 0.6667, 0.3333, 0.0966], ["Ga", 0.8333, 0.6667, 0.0966], ["Ga", 0.8333, 0.1667, 0.0966], ["N", 0.1667, 0.6667, 0.1086], ["N", 0.3333, 1.0, 0.1086], ["N", 0.1667, 0.1667, 0.1086], ["N", 0.3333, 0.5, 0.1086], ["N", 0.5, 0.8333, 0.1086], ["N", 0.5, 0.3333, 0.1086], ["N", 0.6667, 0.6667, 0.1086], ["N", 0.8333, 1.0, 0.1086], ["N", 0.6667, 0.1667, 0.1086], ["N", 0.8333, 0.5, 0.1086], ["N", 0.0, 0.8333, 0.1086], ["N", 1.0, 0.3333, 0.1086], ["Ga", 0.1667, 0.6667, 0.145], ["Ga", 0.3333, 1.0, 0.145], ["Ga", 0.1667, 0.1667, 0.145], ["Ga", 0.3333, 0.5, 0.145], ["Ga", 0.5, 0.8333, 0.145], ["Ga", 0.5, 0.3333, 0.145], ["Ga", 0.6667, 0.6667, 0.145], ["Ga", 0.8333, 1.0, 0.145], ["Ga", 0.6667, 0.1667, 0.145], ["Ga", 0.8333, 0.5, 0.145], ["Ga", 0.0, 0.8333, 0.145], ["Ga", 1.0, 0.3333, 0.145], ["N", 0.0, 0.5, 0.1569], ["N", 0.1667, 0.8333, 0.1569], ["N", 0.0, 0.0, 0.1569], ["N", 0.1667, 0.3333, 0.1569], ["N", 0.3333, 0.6667, 0.1569], ["N", 0.3333, 0.1667, 0.1569], ["N", 0.5, 0.5, 0.1569], ["N", 0.6667, 0.8333, 0.1569], ["N", 0.5, 0.0, 0.1569], ["N", 0.6667, 0.3333, 0.1569], ["N", 0.8333, 0.6667, 0.1569], ["N", 0.8333, 0.1667, 0.1569], ["Ga", 0.0, 0.5, 0.1933], ["Ga", 0.1667, 0.8333, 0.1933], ["Ga", 0.0, 0.0, 0.1933], ["Ga", 0.1667, 0.3333, 0.1933], ["Ga", 0.3333, 0.6667, 0.1933], ["Ga", 0.3333, 0.1667, 0.1933], ["Ga", 0.5, 0.5, 0.1933], ["Ga", 0.6667, 0.8333, 0.1933], ["Ga", 0.5, 0.0, 0.1933], ["Ga", 0.6667, 0.3333, 0.1933], ["Ga", 0.8333, 0.6667, 0.1933], ["Ga", 0.8333, 0.1667, 0.1933], ["N", 0.1667, 0.6667, 0.2052], ["N", 0.3333, 1.0, 0.2052], ["N", 0.1667, 0.1667, 0.2052], ["N", 0.3333, 0.5, 0.2052], ["N", 0.5, 0.8333, 0.2052], ["N", 0.5, 0.3333, 0.2052], ["N", 0.6667, 0.6667, 0.2052], ["N", 0.8333, 1.0, 0.2052], ["N", 0.6667, 0.1667, 0.2052], ["N", 0.8333, 0.5, 0.2052], ["N", 0.0, 0.8333, 0.2052], ["N", 1.0, 0.3333, 0.2052], ["H", 0.3333, 1.0, 0.2242], ["H", 0.1667, 0.1667, 0.2242], ["H", 0.3333, 0.5, 0.2242], ["H", 0.5, 0.8333, 0.2242], ["H", 0.6667, 0.6667, 0.2242], ["H", 0.6667, 0.1667, 0.2242], ["H", 0.8333, 0.5, 0.2242], ["H", 0.0, 0.8333, 0.2242], ["H", 1.0, 0.3333, 0.2242], ["O", 0.7998, 0.6438, 0.8628], ["Ba", 0.7903, 0.1307, 0.5757], ["O", 0.7295, 0.8652, 0.9119], ["Ba", 0.5151, 0.7605, 0.942], ["O", 0.3236, 0.1719, 0.5575], ["O", 0.847, 0.5013, 0.6153], ["O", 0.9941, 0.3183, 0.6019], ["Ba", 0.1133, 0.2666, 0.6422], ["O", 0.5082, 0.0254, 0.5576], ["Ba", 0.7483, 0.5693, 0.9402], ["O", 0.3492, 0.0851, 0.7263], ["O", 0.497, 0.2748, 0.6702], ["O", 0.4607, 0.9491, 0.6824], ["O", 0.697, 0.861, 0.5561], ["Ba", 0.6247, 0.5081, 0.6497], ["O", 0.9833, 0.4476, 0.7887], ["O", 0.457, 0.6779, 0.7509], ["O", 0.5596, 0.8573, 0.8656], ["Ba", 0.1452, 0.0439, 0.7561], ["Ba", 0.3584, 0.6448, 0.6497], ["O", 0.5271, 0.5397, 0.9635], ["O", 0.3142, 0.5706, 0.9108], ["O", 0.0962, 0.1078, 0.9164], ["Ba", 0.2715, 0.3742, 0.5799], ["O", 0.6279, 0.7355, 0.669], ["O", 0.7199, 0.6206, 0.799], ["Ba", 0.181, 0.6152, 0.8207], ["O", 0.8329, 0.3708, 0.5473], ["Ba", 0.2166, 0.4831, 0.7344], ["Ba", 0.9002, 0.0972, 0.942], ["O", 0.2215, 0.1379, 0.8014], ["O", 0.8811, 0.3628, 0.7234], ["Ba", 0.6835, 0.3324, 0.8767], ["O", 0.3433, 0.1456, 0.9628], ["O", 0.5539, 0.2908, 0.8334], ["Mg", 0.8442, 0.3216, 0.6241], ["Ba", 0.4579, 0.7882, 0.5783], ["Ba", 0.0366, 0.1932, 0.8125], ["Ba", 0.2903, 0.2349, 0.6947], ["O", 0.934, 0.8039, 0.7406], ["O", 0.532, 0.5363, 0.5601], ["Ba", 0.308, 0.769, 0.8843], ["Ba", 0.5946, 0.1814, 0.7044], ["Ba", 0.7348, 0.9312, 0.6376], ["O", 0.9561, 0.4635, 0.8595], ["O", 0.977, 0.0741, 0.8524], ["O", 0.8091, 0.8152, 0.6037], ["Ba", 0.7208, 0.7816, 0.7634], ["Ba", 0.5688, 0.1644, 0.9384], ["O", 0.1926, 0.7015, 0.7299], ["Ba", 0.33, 0.0361, 0.8283], ["Ba", 0.5749, 0.8414, 0.8207], ["O", 0.5765, 0.3838, 0.9132], ["Ba", 0.8019, 0.4598, 0.8189], ["O", 0.3039, 0.7197, 0.9686], ["Ba", 0.9438, 0.9074, 0.8875], ["O", 0.5048, 0.8518, 0.621], ["O", 0.7335, 0.3675, 0.9672], ["Ba", 0.0348, 0.9445, 0.5771], ["O", 0.0463, 0.7113, 0.9067], ["O", 0.0709, 0.213, 0.7422], ["Ba", 0.4453, 0.0435, 0.6369], ["Mg", 0.9794, 0.6459, 0.8711], ["Ba", 0.8512, 0.1958, 0.761], ["O", 0.6649, 0.1961, 0.6074], ["Ba", 0.9511, 0.5837, 0.7497], ["O", 0.3947, 0.5726, 0.8337], ["O", 0.1145, 0.7853, 0.8462], ["O", 0.1831, 0.8375, 0.5573], ["Ba", 0.1156, 0.55, 0.9398], ["O", 0.1286, 0.3385, 0.9628], ["Ba", 0.9278, 0.171, 0.7004], ["O", 0.6954, 0.007, 0.7282], ["O", 0.3527, 0.4458, 0.6222], ["O", 0.8775, 0.2546, 0.6562], ["O", 0.848, 0.667, 0.5576], ["O", 0.8677, 0.6421, 0.6731], ["Ba", 0.0319, 0.5686, 0.5798], ["O", 0.3721, 0.8626, 0.8033], ["Ba", 0.0139, 0.2832, 0.8794], ["Ba", 0.2147, 0.8672, 0.6953], ["Mg", 0.3357, 0.0146, 0.5721], ["O", 0.8271, 0.9853, 0.7949], ["O", 0.0552, 0.0439, 0.6752], ["Mg", 0.7125, 0.7109, 0.573], ["O", 0.2381, 0.9811, 0.6043], ["Ba", 0.4571, 0.4233, 0.8078], ["O", 0.4774, 0.9361, 0.9142], ["O", 0.1926, 0.4104, 0.6859], ["Mg", 0.6508, 0.9741, 0.8949], ["O", 0.1705, 0.7092, 0.6551], ["O", 0.6662, 0.0293, 0.9753], ["Ba", 0.9132, 0.8261, 0.8252], ["O", 0.0006, 0.6691, 0.9776], ["O", 0.2497, 0.578, 0.556], ["O", 0.7825, 0.178, 0.9009], ["Ba", 0.9832, 0.4941, 0.6798], ["Ba", 0.5218, 0.7956, 0.7057], ["Ba", 0.5468, 0.6191, 0.8755], ["O", 0.9527, 0.9338, 0.9676], ["Ba", 0.6439, 0.3772, 0.5835], ["O", 0.0266, 0.1634, 0.5453], ["Ba", 0.005, 0.7603, 0.6339], ["Ba", 0.3276, 0.3393, 0.9331], ["Ba", 0.1407, 0.9267, 0.9412], ["Ba", 0.8603, 0.82, 0.6963], ["Ba", 0.4009, 0.8742, 0.7571]]}, "definitions": "The barrier for holes is the channel's valence edge less the insulator's, and that for electrons is the insulator's conduction edge less the channel's. By our own rule, the glass's valence edge passes over one filled level for every 20 anions, which in oxides usually puts it 0.2 to 0.7 eV under the highest, and with nitrogen can put it further. Its conduction edge passes over up to as many empty levels that are spread over fewer than ten atoms.", "notes_on_the_results": {"known_limit": "Against 12 measured cases on GaN and SiC, ten of this method's conduction edges were within about 0.8 eV, as often high as low. MgO's was about 3 eV too low, and that of an oxide of Al and Ti 1.5 eV too high. So a change in the barrier for electrons between insulators was no better than predicting none. "}, "run_times": ["r²SCAN and HSE06 on the channel's crystal (4 atoms): 11 s on 16 vCPUs (Intel Xeon).", "melt, quench and vibrations of the glass with PET-MAD, 6 runs (92 atoms): 1,745 to 1,849 s each on 4 vCPUs (AMD EPYC).", "r²SCAN relaxation of the glass in the DFT code, 6 runs (92 atoms): 129 to 1,121 s each on 16 vCPUs (AMD EPYC, Intel Xeon).", "levels of the glass in the DFT code, once with HSE06 and twice with dielectric-dependent PBE0, 6 runs (92 atoms): 291 to 591 s each on 16 vCPUs (AMD EPYC, Intel Xeon).", "melt and quench of the insulator on the channel with PET-MAD, 10 runs (275 atoms): 968 to 1,641 s each on 16 vCPUs (AMD EPYC).", "r²SCAN relaxation of the stack in the DFT code, 10 runs (365 atoms): 749 to 1,557 s each on 16 vCPUs (AMD EPYC, Intel Xeon)."]}